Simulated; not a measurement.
{"property": "XPS core-level shifts at a defect", "host": "zinc-blende GaAs", "formula": "GaAs", "space_group": "F-43m", "defect": "an interstitial H", "symbol": "H_i(-1)", "charge": -1, "series": ["Core-level shifts of the host's atoms around an interstitial guest in zinc-blende GaAs"], "method": "Every value is calculated by DFT, and not measured, in the plane-wave PAW program VASP 6.6.1. The cell has 216 sites, on a lattice from r²SCAN in our DFT code, with one mean-value k-point, a cutoff of 410 eV, a finer grid for the density than usual and the PAW files As_GW, Ga_GW and H. The Ga that gets a hole has Ga_d_GW instead, whose d shell is in the valence, both with the hole and without, but not in the relaxation or the table of atoms. The start is the lowest state of this charge in an earlier search of many sites, shapes and spins, in r²SCAN and HSE06. Its relaxation is in the meta-GGA r²SCAN, as a closed shell. That state's bonds, charges and core levels are used to choose at most three atoms, within 5.5 Å of the defect. On that structure, r²SCAN, the screened hybrid HSE06 and the GGA PBEsol give each one's binding energy as the difference of two total energies (ΔSCF), without and with a whole core hole. Its electron leaves the cell, the valence electrons relax, and the atoms and the other core electrons are held. The hole has no spin, and there is no spin–orbit coupling. Such an energy holds a constant of the PAW file, so only its shift is given, from a reference in the same supercell. Our own code aligns each cell with the perfect one by its far atoms' core levels, and takes out the potential of a charged defect's images, as Kumagai and Oba's point charges (Phys. Rev. B 89, 195205) in the crystal's calculated static permittivity. Bader charges are from critic2, with the smooth valence density summed in the whole density's basins, so they can differ from all-electron ones. The warm-ups start from neutral atoms' density, which in a charged cell draws a harmless warning from VASP's mixer (BRMIX).", "definitions": "A positive shift is to a higher binding energy. It's that between two peaks of one sample, with one Fermi level, in the limit of few defects. A defect that moves the Fermi level also moves all the peaks together, which isn't counted. A charged defect's own potential is counted, with no screening by free carriers or by a nearby defect of the other sign. The initial-state part is from the Kohn–Sham core level in the ground state, and the screening part is the rest, which is negative where the electrons screen the hole better than at the reference. The final state is the one that an SCF with a closed shell reached, and there are no satellites, widths or intensities. Few atoms lie beside a dilute defect, so a shift doesn't show that its peak could be seen. A small v is a vacancy.", "lab_check": "This method missed its lab check, whose mark was a mean miss of 25%. On 36 shifts of a host's atom with one or two known bonds changed, r²SCAN's mean miss was 0.63 eV, or 56% of the measured shifts' mean size (59% in HSE06 and 52% in PBEsol). Of the 34 that were measured at 0.3 eV or more, it gave 33 the right sign and 1 almost no shift, but it gave the smaller shift of Si–H in silicon the wrong sign. All are lines of O, C, Si, Ge or As, so no metal's line was checked, and none was measured at a lone defect in a bulk crystal. They are of the same bond at a surface, at an interface or in a film, where its strain, screening and charge differ. Our shift was too large in 13 of the 14 where our defect was charged (mostly O–H), and too small in 15 of the 22 where it was neutral. On 6 shifts between two forms of a guest, mostly in heavily doped or implanted samples, r²SCAN's mean miss was 2.55 eV (89%), with every sign right. Most of that miss is from two shifts in SiO₂ between forms of opposite charge, which it made about 2.5 times too large.", "known_error": "In our tests in r²SCAN, a cell about twice as large moved 35 shifts at 16 charged defects by a mean 0.02 eV (1.5% of their mean size) and at most 0.08, and 12 shifts at 6 neutral ones by a mean 0.04 eV (6%) and at most 0.15, at a deep defect in silicon. A cutoff of 600 eV with harder PAW files for the light elements moved 20 shifts by a mean 0.01 eV (0.7%). Like atoms' core levels in the perfect cells differ by up to 0.04 eV, and mostly by under 0.01, so a shift of under 0.1 eV means little. Searching 61 defects again, with three times the random moves, found a lower state at 7 of their 183 stable charges (4%).", "notes": ["H has no core level.", "With one k-point, atoms that should be alike beside a deep defect in silicon can differ in their places and shifts, and the most shifted of them is the one given. This host's narrow gap probably gives it the same error.", "This PAW file for As freezes the shallow 3d shell that holds the hole, which can put its shifts off, above all beside O or F. "], "lines": [{"line": "Ga 2p", "atom": "Ga2", "which": "the Ga whose bonds the defect changes most, or one of several such, which is on or near a site of its own, 1.7 Å from the nearest part of the defect", "neighbours_in_r²SCAN": "1 H at 1.66 Å and 4 As at 2.44 to 2.91 Å", "Bader_charge_in_r²SCAN_e": 0.76, "against": "the line of Ga in the perfect crystal", "shift_eV": {"r²SCAN": -0.74, "HSE06": -0.74, "PBEsol": -0.68}, "agreement_between_methods": "The three methods agree on the sign. They span 0.06 eV, or 8% of their mean size.", "parts_in_r²SCAN_eV": {"initial_state": -0.73, "screening": -0.01}, "alignment_and_images_included_in_r²SCAN_eV": -0.16, "reference_sites_in_r²SCAN": [{"neighbours": "4 As at 2.45 Å", "Bader_charge_e": 0.67}]}, {"line": "As 3d", "atom": "As12", "which": "the As whose bonds the defect changes most, or one of several such, which is on or near a site of its own, 4.6 Å from the nearest part of the defect", "neighbours_in_r²SCAN": "4 Ga at 2.44 to 2.91 Å", "Bader_charge_in_r²SCAN_e": -0.62, "against": "the line of As in the perfect crystal", "shift_eV": {"r²SCAN": -0.68, "HSE06": -0.7, "PBEsol": -0.62}, "agreement_between_methods": "The three methods agree on the sign. They span 0.08 eV, or 12% of their mean size.", "parts_in_r²SCAN_eV": {"initial_state": -0.64, "screening": -0.04}, "alignment_and_images_included_in_r²SCAN_eV": -0.16, "reference_sites_in_r²SCAN": [{"neighbours": "4 Ga at 2.45 Å", "Bader_charge_e": -0.67}]}], "structure_in_r²SCAN": {"shape": "One H lies between the sites, with 1 Ga at 1.66 Å.", "largest_force_eV_per_Å": 0.02, "triplet_above_the_closed_shell_at_this_structure_and_k_point_eV": 1.54, "primitive_cell_Å": ["2.8340 -2.8341 0.0000", "-2.8340 0.0000 -2.8340", "2.8340 2.8341 0.0000"], "supercell_matrix": [[3, 6, 3], [3, 0, 3], [3, 0, -3]], "nearest_image_Å": 17}, "run_times": ["r²SCAN relaxation in VASP, with core levels and a triplet's single point (217 atoms): 1,113 s on 16 vCPUs (AMD EPYC).", "r²SCAN relaxation of the perfect cell in VASP, with core levels (216 atoms): 655 s on 16 vCPUs (AMD EPYC).", "r²SCAN single point in VASP, and its Bader charges in critic2, 2 runs (216 to 217 atoms): 689 to 976 s each on 16 vCPUs (AMD EPYC).", "r²SCAN single points without a core hole and with each, in VASP, from a semilocal warm-up, 4 runs (216 to 217 atoms): 730 to 1,392 s each on 16 vCPUs (AMD EPYC).", "HSE06 single point without a core hole, in VASP, from a semilocal warm-up, 4 runs (216 to 217 atoms): 1,531 to 2,859 s each on 16 vCPUs (AMD EPYC, Intel Xeon).", "HSE06 single point with a core hole, in VASP, from a semilocal warm-up, 4 runs (216 to 217 atoms): 1,613 to 2,389 s each on 16 vCPUs (AMD EPYC, Intel Xeon).", "PBEsol single points without a core hole and with each, in VASP, from a semilocal warm-up, 4 runs (216 to 217 atoms): 478 to 630 s each on 16 vCPUs (AMD EPYC).", "PBEsol single point without a core hole, in VASP, from a semilocal warm-up (216 atoms): 140 s on 16 vCPUs (Intel Xeon)."]}